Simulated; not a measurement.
{"formula": "CdAl4As4Se", "space_group": "R3m", "property": "point defect", "of": {"defect": "As vacancy", "site": ["As", "3a", 0, 0, 0.0512]}, "method": {"name": "DD-RSH-CAM supercell at one k-point, with the atoms held where r²SCAN left them after a search in PBEsol, and corrected for its size", "program": "VASP 6.6.1, with our DFT code for the band gap and the permittivities, and pydefect 0.10.1 for the correction", "known_error": "Seven anion vacancies' levels were 0.2 eV from measured ones on average."}, "notes": ["The remaining notes are on the crystal's structure and ground state.", "The gap in r²SCAN is typically 20 to 30% too narrow, by our tests."], "caution": "Some of these results are doubtful; see the notes after them.", "values": {"host_band_gap_eV": 2.42, "stable_charges": [3, 1, 0, -1], "further_charges_may_be_stable": true, "transition_levels": [{"charges": "+3/+1", "above_valence_band_eV": 0.61, "below_conduction_band_eV": 1.81}, {"charges": "+1/0", "above_valence_band_eV": 1.47, "below_conduction_band_eV": 0.95}, {"charges": "0/-1", "above_valence_band_eV": 1.82, "below_conduction_band_eV": 0.6}]}, "structure": {"cell": {"a": 4.05, "c": 50.354}, "sites": [["Cd", "3a", 0, 0, 0], ["Al", "3a", 0, 0, 0.1964], ["Al", "3a", 0, 0, 0.4], ["Al", "3a", 0, 0, 0.5944], ["Al", "3a", 0, 0, 0.7982], ["As", "3a", 0, 0, 0.0512], ["As", "3a", 0, 0, 0.2455], ["As", "3a", 0, 0, 0.4491], ["As", "3a", 0, 0, 0.8473], ["Se", "3a", 0, 0, 0.642]], "relaxed_in": "r²SCAN", "starting_structure": "a calculated one, made by putting other elements into a structure from the Materials Project or the Crystallography Open Database and relaxing it with the learned potential PET-OMat"}, "ground_state": {"method": "r²SCAN", "program": "our DFT code", "energy_above_hull_meV_per_atom": 11, "magnetic_order": "none"}, "notes_on_the_results": {"notes": ["Charges from +3 to −3 were calculated, in a supercell of 70 atoms whose images lie 10.7 Å apart. There, at one mean-value k-point, away from Γ, VASP relaxed 21 defect structures with PBEsol, and then, with r²SCAN, the best at each charge that the defect held. A relaxation stops, often at its first step in the second functional, once it is predicted to gain under 4 meV more in the first or 8 meV in the second, and that gain is counted. One that runs out of steps may have up to 50 meV left. The size correction (after Kumagai and Oba) uses a static permittivity of 10.2 to 10.5 by axis. Of three sites it is on the one that is lowest at a charge of +3, by 0.39 and 0.81 eV in PBEsol. Its other charges were started only there, and on another site its levels may differ. Of the four sites that As has, only three were calculated.", "VASP then ran DD-RSH-CAM on seven of the defect's structures and on the perfect cell, with the atoms held. Those are the states that were stable in r²SCAN or might become so, and the hybrid hasn't tested any other charge. The valence-band top is the perfect cell's highest level, moved by r²SCAN's step from its k-point to the true top, and the gap of 2.4 eV is DD-RSH-CAM's by our DFT code. DD-RSH-CAM's share of exact exchange falls from 100% at short range to 13% at long range, which is the inverse of the crystal's electronic permittivity, and is half way between at 0.4 Å.", "As the Fermi level rises through the gap, the defect's charge goes from +3 to +1, then 0, then −1. (+3/+1) lies 0.61 eV above the valence-band top and 1.81 eV below the conduction-band bottom. It takes more than one electron at once (negative U), and there the charge +2 lies 0.33 eV higher. (+1/0) lies 1.47 eV above the valence-band top and 0.95 eV below the conduction-band bottom. (0/−1) lies 1.82 eV above the valence-band top and 0.60 eV below the conduction-band bottom.", "Counting from the valence-band top, the study from r²SCAN's energies, in HSE06's gap of 2.2 eV, has (+3/+1) at 0.28 eV; (+1/0) at 1.15 eV; (0/−1) at 1.60 eV. That puts (+3/+1) 1.96 eV, (+1/0) 1.09 eV and (0/−1) 0.64 eV below HSE06's conduction-band bottom.", "At a charge of +3, its 3 nearest Al (at first 2.46 Å away) move about 0.6 Å outwards, and its nearest Cd (at first 2.58 Å away) moves about 0.95 Å outwards. At a charge of +1, one Cd atom nearby moves 1.2 Å towards the site, and then has 3 Se at 2.96 to 3.20 Å and 2 Al at 3.08 to 3.45 Å. At a charge of 0, with one unpaired electron and 59% of the atoms' spin on one Cd and two Al, one Cd atom nearby moves 2.3 Å, into the empty site, and then has 3 Al at 2.72 to 2.92 Å. At a charge of −1, one Cd atom nearby moves 1.3 Å towards the site, and then has 1 Al at 2.71 Å and 2 Se at 2.98 Å.", "At a charge of 0 it has in effect become Cd on As's site beside a vacancy of Cd. No barrier to that change was calculated, so a plain vacancy may persist, with other levels. Only the nearest neighbours are listed, so longer bonds may be left out.", "The study in r²SCAN has these doubts, which the hybrid hasn't tested. With the Fermi level at the valence-band top, Se on As's site and a distant vacancy of Se together cost 1.6 eV less, so there this vacancy may turn into such a pair."]}, "run_times": {"this_property": ["Our DFT code, r²SCAN DFPT permittivity and Born charges with their ground state (10 atoms, 100 k-points, 675-point k-mesh for the density and further k-points of its own for the field's response): 51 s on 16 vCPUs (AMD EPYC).", "Our DFT code, RPA@r²SCAN dielectric matrix at one q-point with its ground state (10 atoms, 4 k-points, 995 empty bands, 150 eV screening cutoff): 23 s on 16 vCPUs (AMD EPYC).", "Our DFT code, DD-RSH-CAM single point (10 atoms, 49 k-points): 43 s on 16 vCPUs (AMD EPYC).", "Our DFT code, DD-RSH-CAM's screened stand-in single point with band energies (10 atoms, 49 k-points, bands at 1 k-point): 65 s on 16 vCPUs (AMD EPYC).", "Our DFT code, r²SCAN single point (10 atoms, 49 k-points): 10 s on 4 vCPUs (AMD EPYC).", "Our DFT code, HSE06 single point with band energies (10 atoms, 49 k-points, bands at 1 k-point): 46 s on 16 vCPUs (AMD EPYC).", "Our DFT code, r²SCAN single point with band energies (10 atoms, 100 k-points, bands at 4 k-points): 12 s on 4 vCPUs (AMD EPYC).", "Our DFT code, r²SCAN DFPT Γ-point phonons, permittivity and Born charges with their ground state (10 atoms, 100 k-points, 675-point k-mesh for the density and further k-points of its own for the field's response): 54 s on 16 vCPUs (AMD EPYC).", "pydefect, finite-size charge corrections, 30 runs: 2 to 3 s each on 4 vCPUs, summing to 79 s.", "Its runs, timed or not, include those on the perfect crystal, and the semilocal search for the defect's structures."]}}